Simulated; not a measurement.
{"formula": "CrFe3", "space_group": "Cmmm", "property": "Bader charges", "method": {"name": "r²SCAN, with Bader's analysis of the density", "program": "our DFT code", "known_error": "In our tests on over 100 crystals, our DFT code's and VASP's mean charges of an element differed by 0.01 e in the median, and by about 0.3 e at most, in perchlorates, where our DFT code's match a calculation with all the electrons."}, "notes": ["Sites are numbered by element in the order of the structure's list, and are given only where an element's atoms differ by 0.05 e or more.", "A Bader charge is not an oxidation state: in a salt it's usually smaller, and in an alloy it also counts how the atoms share the space.", "Our own script averages the atoms' charges, and gives any maximum of the density on a bond between two like atoms of a non-metal or metalloid to those atoms.", "Electrons between the atoms, as in an electride, count as an atom's unless the density has a maximum there.", "The remaining notes are on the crystal's structure and ground state.", "r²SCAN puts the magnetic metals Cr, Fe and Co too low in energy beside many of their compounds, so one that has been made can seem unstable, most of all where that element is among its competing phases.", "r²SCAN can give a metal moments that are too large, or that the real one lacks, and can choose the wrong order."], "structure": {"cell": {"a": 2.861, "b": 3.986, "c": 8.071}, "sites": [["Cr", "2a", 0, 0, 0], ["Fe", "2d", 0, 0, 0.5], ["Fe", "4l", 0, 0.5, 0.2496]], "relaxed_in": "r²SCAN", "starting_structure": "a calculated one from the Alexandria database"}, "values": {"mean_charges_e": {"Cr": 0.22, "Fe": -0.07}, "charges_of_unlike_sites_e": {"Fe1": 0.0, "Fe2": -0.11}, "mean_basin_volumes_Å3": {"Cr": 11.2, "Fe": 11.6}}, "ground_state": {"method": "r²SCAN", "program": "our DFT code", "energy_above_hull_meV_per_atom": 120, "magnetic_order": "ferrimagnetic"}, "run_times": {"this_property": ["Our DFT code, r²SCAN single point with Bader charges (4 atoms, 4,608 k-points, spin-polarised): 39 s on 16 vCPUs (AMD EPYC)."]}}